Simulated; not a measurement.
{"formula": "SrRh2Ge2", "space_group": "I4/mmm", "property": "shifts of the vibrations at Γ with pressure", "method": {"name": "harmonic modes at Γ, from force constants by perturbation theory in r²SCAN, in cells with 2% less and more volume, with the shape and atoms relaxed", "program": "The DFT code, with our own scripts for the modes and their slopes", "known_error": "In our only test on a metal, Sb, the slope was nearly twice the measured one, while in 14 insulators without moments, half of 62 measured slopes, all under 10 cm⁻¹ per GPa, were met within 0.4."}, "notes": ["A Grüneisen parameter is −d ln ν/d ln V, and a slope is that times the frequency over the bulk modulus, both at zero pressure and 0 K.", "In our tests, two codes' Grüneisen parameters differed by up to 0.15 for lines above 170 cm⁻¹, and mostly by up to 0.4 for those from 90 to 150, and none under 90 was compared. For a line near 90 cm⁻¹ that pressure softens fast, they were −5.9 and −4.4.", "In our tests on 20 non-magnetic metals in r²SCAN, 1.5 times the k-points along each axis changed the highest line's Grüneisen parameter by 3% or less in 18, and by 10 and 14% in the other two.", "The k-points can move a metal's low modes far: in our tests a denser mesh raised one by half in one metal, and made a large imaginary one real in another."], "caution": "Some of these results are doubtful; see the notes after them.", "values": {"highest_mode_slope_cm-1_per_GPa": 2.9, "highest_mode_gruneisen_parameter": 0.94, "least_gruneisen_parameter_of_modes_from_50_cm-1": 0.9, "modes": [{"frequency_cm-1": 123, "symmetry": "Eu", "allowed_in": "infrared", "gruneisen_parameter": 2.4, "slope_cm-1_per_GPa": 3.5, "kinetic_energy_and_motion": "Sr 78%, Rh 19%"}, {"frequency_cm-1": 134, "symmetry": "A2u", "allowed_in": "infrared", "gruneisen_parameter": 2.2, "slope_cm-1_per_GPa": 3.4, "kinetic_energy_and_motion": "Sr 80%"}, {"frequency_cm-1": 146, "symmetry": "Eg", "allowed_in": "Raman", "gruneisen_parameter": 0.9, "slope_cm-1_per_GPa": 1.6, "kinetic_energy_and_motion": "Ge 59%, Rh 41%"}, {"frequency_cm-1": 155, "symmetry": "B1g", "allowed_in": "Raman", "gruneisen_parameter": 1.2, "slope_cm-1_per_GPa": 2.3, "kinetic_energy_and_motion": "Rh 100%"}, {"frequency_cm-1": 222, "symmetry": "A1g", "allowed_in": "Raman", "gruneisen_parameter": 1.37, "slope_cm-1_per_GPa": 3.6, "kinetic_energy_and_motion": "Ge 100%"}, {"frequency_cm-1": 224, "symmetry": "A2u", "allowed_in": "infrared", "gruneisen_parameter": 1.06, "slope_cm-1_per_GPa": 2.8, "kinetic_energy_and_motion": "Ge 59%, Rh 41%; stretches Rh–Ge"}, {"frequency_cm-1": 235, "symmetry": "Eu", "allowed_in": "infrared", "gruneisen_parameter": 1.02, "slope_cm-1_per_GPa": 2.9, "kinetic_energy_and_motion": "Ge 64%, Rh 34%; stretches Rh–Ge"}, {"frequency_cm-1": 258, "symmetry": "Eg", "allowed_in": "Raman", "gruneisen_parameter": 0.94, "slope_cm-1_per_GPa": 2.9, "kinetic_energy_and_motion": "Rh 59%, Ge 41%; stretches Rh–Ge"}], "bulk_modulus_GPa": 84, "percent_change_of_axes_for_1_percent_of_volume": {"a": 0.18, "c": 0.64}}, "structure": {"cell": {"a": 4.19, "c": 10.864}, "sites": [["Sr", "2a", 0, 0, 0], ["Rh", "4d", 0, 0.5, 0.25], ["Ge", "4e", 0, 0, 0.3664]], "relaxed_in": "r²SCAN", "starting_structure": "a calculated one from the Materials Project"}, "ground_state": {"method": "r²SCAN", "program": "dft", "energy_above_hull_meV_per_atom": 0, "magnetic_order": "none"}, "notes_on_the_results": {"notes": ["If it's really a metal, free electrons largely hide the infrared lines.", "A separate calculation of its harmonic spectrum, by frozen waves, found no imaginary mode at its own wavevectors."]}, "run_times": {"this_property": ["r²SCAN relaxation in a fixed cell, 7 runs (5 atoms, 864 k-points, 2 steps): 14 to 21 s each on 4 vCPUs (AMD EPYC), summing to 2.2 min.", "r²SCAN DFPT Γ-point phonons with their ground state, 3 runs (5 atoms, 864 k-points): 66 s to 1.9 min each on 16 vCPUs (AMD EPYC), summing to 5.0 min.", "Together these used 88 vCPU-minutes."]}}